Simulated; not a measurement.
{"property": "migration barrier of a dopant or an impurity", "host": "GeO2", "host_structure": "α-quartz", "guest": "B", "defect": "interstitial B", "charge": 3, "unpaired_electrons": 0, "choice_of_charge": "A rough first look in r²SCAN tried the charges +3, +1 and −1. This one was taken as the lowest of those over part of the gap. It needn't be the stable one at a given Fermi level.", "definition": "The highest point of the lowest path that was found on which the guest can travel without end in at least one direction, counted from the defect's lowest form (a form is a relaxed local minimum), at a fixed charge and spin. As for diffusion in equilibrium, the path needn't pass through that form, though a guest that starts there has to get out of it first. The guest may take a host atom's site while that atom stays beside it (within 3.3 Å for the lowest form, unless the path has a lower one, and about 4.7 Å on the way, or 0.3 Å more in the larger cell). It leaves out the energy to form the defect, and any trapping at others.", "method": "Plane-wave PAW DFT in our DFT code, on the host's r²SCAN lattice, with the supercell fixed and all atoms free. Forms were relaxed from many starts and joined by climbing-image elastic bands, in r²SCAN at 420 eV, in 72 sites with one mean-value k-point. The search then went on from its low forms and hops in 243 sites with the Γ point. In all it took 226 relaxations and 190 bands in r²SCAN. r²SCAN's barrier is from single points on the deciding structures, at 520 eV with one mean-value k-point. HSE06's adds to each of those the change from r²SCAN to HSE06 in the 72-site cell, where both relaxed the forms and the bands. HSE06 had no search of its own. The barrier has no spin polarisation. Single points at 420 eV, with the searches' k-points, then tested the lowest form and the highest saddle against r²SCAN's triplet and, if that lay under 2.5 eV above, against a start with opposite spins. Warnings about magnetism can come from those. A charged cell has a uniform background, and no correction, which would nearly cancel in a barrier. There is no zero-point, thermal, spin–orbit or added dispersion term.", "known_errors": "Against measured barriers of interstitials, r²SCAN missed 13 in covalent semiconductors, mostly silicon, by 0.11 eV on average (at worst 0.75 too low); 5 of H, Li and He in TiO₂, SnO₂ and In₂O₃ by 0.42 eV on average (at worst 1.15 too low); and 10 loosely measured ones, most in nitrides, by 0.43 eV on average (at worst 1.15 too low). HSE06 did about as well. None was of a halogen or in HfO₂, ZrO₂ or Al₂O₃, and a measured barrier can include trapping or be along a harder direction. The search can miss a lower form or path. A second one, with other random starts and twice the effort, moved 3 of 97 barriers by over 0.1 eV. VASP, on the same structures, came within 0.02 eV of 18 r²SCAN barriers of closed-shell defects in hosts with a gap, on average, and 0.11 at worst.", "doubts": ["Some of these results are doubtful; see the notes after them."], "migration_barrier_eV": {"r2SCAN": 0.91, "HSE06": 0.82}, "r2SCAN_barrier_is_for_travel": "along [0 0 1]", "directions": {"about": "These are r²SCAN's as relaxed, and those by extent count from form A. Directions and planes are in the conventional cell, and stand for their equivalents, which together may span more dimensions than one path does. All but the lowest had a lighter search, and so are upper bounds.", "r2SCAN_barriers_by_extent_of_travel_eV": {"along [0 0 1]": 0.91, "in all three dimensions": 1.19}}, "path": {"about": "Structures and energies here are r²SCAN's as relaxed, before the final single points, and energies count from form A. A letter stands for all of a form's copies by symmetry, and a hop may be taken either way. Up to five of the lowest forms are listed, with those on the path. Other atoms than those named may lie well off their sites.", "forms": {"A": {"r2SCAN_energy_eV": 0.0, "is": "B between the sites. Nearest to the guest are 3 O at 1.35 to 1.45 Å."}, "B": {"r2SCAN_energy_eV": 0.03, "is": "B between the sites. Nearest to the guest are 3 O at 1.33 to 1.54 Å."}, "C": {"r2SCAN_energy_eV": 0.07, "is": "B between the sites. Nearest to the guest are 3 O at 1.32 to 1.46 Å."}, "D": {"r2SCAN_energy_eV": 0.08, "is": "B between the sites. Nearest to the guest are 3 O at 1.36 to 1.40 Å."}, "E": {"r2SCAN_energy_eV": 0.13, "is": "B between the sites. Nearest to the guest are 3 O at 1.33 to 1.52 Å."}, "F": {"r2SCAN_energy_eV": 0.28, "is": "B between the sites. Nearest to the guest are 3 O at 1.34 to 1.51 Å."}, "G": {"r2SCAN_energy_eV": 0.36, "is": "B between the sites. Nearest to the guest are 3 O at 1.31 to 1.44 Å."}, "H": {"r2SCAN_energy_eV": 0.46, "is": "B between the sites. Nearest to the guest are 4 O at 1.40 to 1.56 Å."}, "I": {"r2SCAN_energy_eV": 0.63, "is": "B between the sites. Nearest to the guest are 2 O at 1.27 Å."}, "J": {"r2SCAN_energy_eV": 0.63, "is": "B between the sites. Nearest to the guest are 4 O at 1.51 to 1.52 Å."}}, "hops": [{"hop": 1, "between": ["I", "F"], "largest_moves": "B by 1.0 Å", "r2SCAN_energies_along_it_eV": [0.63, 0.65, 0.72, 0.37, 0.28]}, {"hop": 2, "between": ["F", "G"], "largest_moves": "Ge by 1.1 Å", "r2SCAN_energies_along_it_eV": [0.28, 0.62, 0.47, 0.38, 0.36]}, {"hop": 3, "between": ["H", "G"], "largest_moves": "B by 0.6 Å and O by 0.6 Å", "r2SCAN_energies_along_it_eV": [0.46, 0.58, 0.47, 0.39, 0.36]}, {"hop": 4, "between": ["J", "H"], "largest_moves": "Ge by 1.3 Å", "r2SCAN_energies_along_it_eV": [0.63, 0.7, 0.91, 0.57, 0.46], "is_the_highest": true}], "a_sequence_of_hops_that_repeats": [1, 1, 2, 3, 4, 4, 3, 2], "at_the_highest_saddle": "Nearest to the guest are 4 O at 1.44 to 1.55 Å.", "r2SCAN_top_of_the_lowest_path_found_that_passes_through_A_as_relaxed_eV": 0.93}, "r2SCAN_as_relaxed_by_sites_in_the_supercell_eV": {"72": 0.69, "243": 0.91, "72, for the larger cell's form and saddle": 0.6}, "structures": {"about": "The cells are the host's r²SCAN ones. The atoms are those within 4.5 Å of the guest, in Å from it, as r²SCAN relaxed them. The saddle needn't lie beside the lowest form.", "space_group": "P3_121 (152)", "conventional_cell_ang": [[4.986, 0.0, 0.0], [-2.493, 4.318, 0.0], [0.0, 0.0, 5.677]], "supercell_ang": [[-7.48, 12.955, 0.0], [-7.48, -12.955, 0.0], [0.0, 8.637, 17.032]], "lowest_form": ["B 0.00 0.00 0.00", "O 1.27 -0.32 0.33", "O -0.57 -0.31 -1.21", "O -0.82 0.69 0.97", "Ge 0.03 -1.79 -1.98", "Ge 2.42 0.98 0.74", "Ge -2.65 0.95 0.56", "Ge 0.01 1.37 2.62", "O 2.32 1.89 -0.73", "O -0.31 -2.99 -0.81", "O 1.59 1.78 2.08", "O -3.21 -0.63 0.17", "O -2.65 1.97 -0.84", "O 1.60 -1.58 -2.65", "O -0.89 -2.81 1.99", "O -0.69 3.65 0.16", "Ge -0.07 -3.73 0.77", "O -0.22 0.16 3.82", "O 1.84 -1.51 3.05", "Ge -1.67 3.36 -1.25", "O -0.57 3.05 -2.59", "O -3.33 1.56 2.02", "O -0.81 2.82 3.02", "O 3.99 0.50 1.27", "O 1.61 -3.78 1.21", "O -3.15 -1.54 -2.48", "O -0.90 -2.65 -3.41"], "highest_saddle": ["B 0.00 0.00 0.00", "O 0.93 0.97 -0.52", "O -1.05 0.48 1.02", "O -1.05 -0.53 -0.99", "O 1.01 -1.04 0.55", "Ge 2.42 0.07 -0.04", "Ge -2.53 -0.02 0.01", "Ge -0.82 2.12 1.92", "Ge -0.85 -2.14 -1.95", "O 0.80 1.84 2.40", "O 0.79 -1.85 -2.41", "Ge 1.32 -2.33 1.93", "O -1.14 3.10 0.53", "O -1.19 -3.16 -0.60", "O 3.30 0.48 1.36", "O 3.31 -0.43 -1.42", "O -3.48 1.24 -0.60", "O 0.55 -1.66 3.32", "O -3.51 -1.27 0.60", "O 0.53 1.74 -3.41", "Ge 1.37 2.77 -2.35", "O -1.83 -2.60 2.41", "O -1.83 2.61 -2.45", "O 0.84 -3.85 1.30", "O 0.91 4.01 -1.31", "O 3.02 -2.36 2.23", "Ge -0.14 -4.45 -0.03", "O -1.83 2.42 3.27", "Ge -0.16 4.47 0.03", "Ge -1.08 -1.98 3.88", "O -1.84 -2.40 -3.32"]}, "notes_on_the_results": {"doubts": ["r²SCAN's barrier changed by +0.32 eV from the smaller supercell to the larger, so it may not be converged in the cell's size."]}, "warnings_in_any_run_including_those_set_aside": {"cutoff_below_recommended": "The cutoff of 420 eV is below the recommended 500 eV.", "lost_moment": "An atom or the cell lost its initial magnetic moment.", "changed_spin": "The magnetic moment of an atom or the cell changed by 0.1 Bohr magnetons between two SCF runs.", "neb_end_point": "The last end point is at least 0.005 eV higher than another geometry on the same side of the energy maximum, so the barrier from this end point is underestimated."}, "run_times": ["a first look at one charge, with several r²SCAN relaxations side by side, in our DFT code (73 atoms): 325 s on 16 vCPUs (AMD EPYC).", "a stretch of the search, which is many r²SCAN relaxations and elastic bands, in our DFT code, 5 runs (73 to 244 atoms): 857 to 6,387 s each on 16 vCPUs (AMD EPYC).", "r²SCAN single point, in our DFT code, 2 runs (73 atoms): 13 s each on 16 vCPUs (AMD EPYC).", "r²SCAN single point, at the higher cutoff and on the finer mesh, in our DFT code, 9 runs (244 atoms): 59 to 93 s each on 16 vCPUs (AMD EPYC).", "relaxations in r²SCAN and then in HSE06, in our DFT code, 3 runs (73 atoms): 61 to 83 s each on 16 vCPUs (AMD EPYC).", "elastic bands in r²SCAN and then in HSE06, with their ends' relaxations, in our DFT code, 6 runs (73 atoms): 211 to 258 s each on 16 vCPUs (AMD EPYC).", "HSE06 single point, in our DFT code (73 atoms): 41 s on 16 vCPUs (AMD EPYC).", "r²SCAN single points that test a closed shell against spin-polarised states, in our DFT code, 3 runs (73 to 244 atoms): 42 to 170 s each on 16 vCPUs (AMD EPYC)."]}